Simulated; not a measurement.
{"material": "amorphous SiO₂/largely crystalline HfO₂ with an oxide layer of 50% B and 50% Y", "family": "dipole layers between amorphous silica and largely crystalline hafnia", "design": {"dopant": "B", "codopant": "Y", "share": 50}, "added_cations_1e14_per_cm2": {"B": 3.63, "Y": 3.63}, "method": "Learned potentials made this structure. NEP89 quenched the two films, and PET-MAD relaxed them, and then, with every mass set to 25 u, melted the middle of the stack at 5000 K, held it at 3200 K for 4.5 ps, cooled it to 1400 K in 9 ps and then to 100 K, and relaxed it. r²SCAN at 500 eV (PAW, Γ point, dipole correction) then relaxed it for up to 12 steps, towards 0.12 eV/Å. Atoms tagged 0 stayed where the potentials put them, and those tagged 2 moved as one body. The undoped stacks' and crystalline oxides' values were calculated beforehand in the DFT code, with the same PAW files. A threshold shift is the vacuum step of a blank, which is the same stack with a layer of HfO₂, less this stack's.", "check_against_measurements": "This method missed its check: for six elements, differences between mean shifts were 0.32 V off, where 0.25 was allowed and predicting no change gives 0.44. That supports a large change's direction, and not its size. The other quantities are unchecked. No measured shift was compared for B. Measured with Y alone, in other stacks: −0.14 V for 0.1 nm of its oxide, and −0.22 V for 0.7 nm (Zheng et al., IEEE Transactions on Electron Devices, 2022).", "limits": "There is no silicon channel, gate metal or fixed charge, and the layer was put at the interface by hand. The potentials have no explicit long-range electrostatics. PET-MAD's energies favour large dipoles more than r²SCAN's do, so it probably exaggerates differences between layers. The slab's free faces can set its gap. The melt's height is fixed by an assumed volume for each oxide, which the added thickness mostly repeats.", "note": "This is one small glass. Its step scatters from glass to glass by 0.6 to 1.2 V, depending on the layer, so only the mean of many is a prediction. A state's shares are as the DFT code divides it among the atoms, and another division would give other shares.", "zero_of_the_shifts": "The blank only adds HfO₂ to HfO₂, which should shift nothing, yet its vacuum step lies 0.26 ± 0.05 V from that of the stack with no layer, for an unknown cause. So the zero of these shifts is unsure by about that much, and those from the blank were mostly more negative than the measured ones. This layer's mean shift is negative from the blank and positive from the stack with no layer, so the calculation doesn't show which way it moves a threshold.", "threshold_shift_of_all_cells_V": {"mean": -0.194, "standard_error": 0.08, "cells": 128, "mean_from_the_stack_with_no_layer": 0.071}, "r2SCAN": {"vacuum_step_hafnia_less_silica_eV": -0.099, "slab_gap_eV": 3.786, "highest_filled_state_shares": {"Si": 0.0, "O": 0.96, "Hf": 0.04, "B": 0.0, "Y": 0.0}, "lowest_empty_state_shares": {"Si": 0.02, "O": 0.54, "Hf": 0.35, "B": 0.03, "Y": 0.06}, "threshold_shift_V": -1.754, "largest_force_left_eV_per_angstrom": 0.032, "dopants": {"B": {"effective_coordination_number": 2.71, "oxygen_bond_angstrom": 1.338, "share_of_its_oxygens_on_Si": 0.22, "share_of_its_oxygens_on_Hf": 0.22}, "Y": {"effective_coordination_number": 5.9, "oxygen_bond_angstrom": 2.299, "share_of_its_oxygens_on_Si": 0.41, "share_of_its_oxygens_on_Hf": 0.47}}, "Si_O_Si_bridges": 43, "oxygens_on_one_Si": 10, "O_O_bonds": 0}, "structure_from_the_learned_potentials": {"cell_angstrom": [10.5, 10.5, 29.0], "elements": "Si Si Si O O O O O Si O O O O O O O O O Si O Si O O O Si O O O O O Si O Si O O Si Si O Si Si Si O O O Si O O O Si O O Si O Si Si O O O O O O O O Si O O O Si Si O Si Si Hf O O Hf Hf O Hf O O O O O O Hf O Hf O Hf Hf O O Hf Hf O O O O Hf O O Hf O O O O Hf Hf Hf O Hf O O O O O Hf O O O O O Hf O Hf Hf O Hf O O O Hf O Hf O O O O O Hf O O O B Y Y O O O O O O O B Y Y O O O B O O B", "tags": "10100011001001011011010010101011010110001111011001101101000110010101100012212221222112122222121212221112112111221111212111212122111122222121112111111111111111111111", "positions_angstrom": [[4.658, 8.52, 11.273], [5.356, 6.507, 5.909], [5.437, 1.76, 9.315], [4.18, 5.397, 5.748], [1.628, 4.806, 5.677], [1.114, 8.47, 7.843], [4.43, 2.561, 10.404], [4.444, 4.371, 12.33], [8.049, 5.33, 6.121], [6.78, 2.412, 8.574], [9.561, 1.553, 12.999], [6.089, 2.103, 6.057], [2.906, 4.525, 7.972], [2.134, 3.476, 12.019], [0.042, 10.028, 6.045], [7.908, 3.602, 12.815], [4.542, 7.035, 11.957], [6.75, 5.894, 5.316], [3.199, 5.544, 9.207], [5.613, 9.467, 12.166], [1.043, 8.726, 6.251], [5.38, 8.196, 9.843], [2.514, 9.02, 5.692], [9.442, 9.755, 8.377], [0.631, 1.896, 9.451], [4.476, 9.098, 7.595], [3.238, 9.301, 11.046], [7.927, 3.803, 6.629], [0.112, 5.916, 15.363], [8.487, 1.21, 6.826], [9.978, 3.794, 10.229], [1.772, 0.985, 10.17], [0.017, 8.71, 9.001], [10.38, 4.576, 11.592], [3.513, 2.834, 6.036], [0.575, 6.86, 14.074], [8.116, 2.098, 13.442], [0.571, 7.324, 5.591], [4.574, 1.642, 6.409], [4.758, 7.742, 8.429], [3.747, 2.97, 11.853], [9.675, 2.171, 10.253], [6.109, 0.619, 10.253], [3.634, 1.789, 12.931], [0.358, 5.767, 6.03], [0.927, 3.499, 9.449], [0.667, 9.156, 10.42], [5.62, 6.753, 7.492], [9.351, 6.058, 8.555], [2.144, 5.616, 10.456], [8.961, 4.776, 9.472], [4.083, 9.208, 6.015], [4.673, 5.314, 9.924], [1.446, 4.964, 11.767], [9.804, 0.37, 7.249], [9.696, 7.368, 9.404], [4.896, 7.964, 5.29], [0.142, 5.61, 7.65], [4.504, 1.344, 8.013], [6.831, 1.193, 12.845], [1.478, 5.956, 13.042], [0.369, 1.413, 7.953], [4.37, 0.25, 5.591], [5.12, 5.581, 11.473], [9.456, 5.36, 5.294], [9.605, 7.387, 13.59], [3.315, 7.041, 8.596], [1.833, 10.107, 11.065], [6.756, 0.037, 11.637], [8.207, 6.273, 7.442], [3.06, 4.377, 6.349], [7.349, 2.369, 7.038], [0.638, 4.655, 16.958], [9.968, 5.218, 23.654], [6.472, 8.025, 23.709], [8.268, 0.218, 19.556], [1.222, 9.176, 23.278], [9.97, 10.468, 23.655], [8.219, 3.925, 23.283], [6.736, 4.125, 18.843], [1.22, 7.706, 21.888], [1.219, 5.182, 21.696], [2.969, 5.218, 23.649], [8.115, 1.512, 17.868], [6.838, 5.265, 14.158], [2.97, 1.342, 22.179], [0.94, 0.655, 17.585], [8.222, 9.175, 23.282], [6.467, 2.775, 23.71], [6.469, 1.339, 22.185], [1.22, 3.926, 23.278], [8.218, 2.454, 21.896], [9.867, 6.424, 20.093], [2.971, 6.592, 22.179], [8.422, 5.214, 19.401], [4.729, 10.431, 21.697], [2.21, 3.576, 17.35], [2.971, 8.028, 23.705], [4.726, 5.182, 21.698], [4.721, 3.926, 23.28], [2.671, 1.159, 19.643], [3.266, 6.227, 19.959], [0.995, 0.058, 19.606], [8.221, 7.705, 21.893], [8.177, 9.84, 11.571], [1.287, 6.362, 17.854], [8.219, 5.179, 21.699], [1.398, 9.555, 15.979], [3.072, 7.576, 18.375], [10.33, 7.673, 18.582], [4.723, 7.706, 21.891], [9.968, 1.34, 22.182], [6.351, 7.148, 16.434], [6.518, 1.25, 20.008], [2.58, 0.924, 15.51], [2.92, 8.595, 16.683], [8.22, 10.43, 21.7], [6.162, 2.263, 18.383], [6.47, 5.216, 23.657], [5.54, 9.802, 15.116], [4.347, 3.178, 18.97], [1.607, 8.676, 19.147], [1.219, 10.431, 21.695], [9.539, 1.561, 16.326], [9.973, 8.028, 23.706], [6.347, 7.816, 18.457], [4.724, 9.176, 23.28], [1.218, 2.455, 21.888], [2.922, 1.838, 17.759], [4.821, 1.522, 17.058], [6.508, 6.412, 19.965], [9.746, 9.314, 19.565], [6.472, 6.59, 22.183], [4.721, 2.456, 21.89], [9.97, 6.591, 22.181], [6.471, 10.466, 23.658], [2.972, 10.468, 23.648], [7.4, 9.398, 18.362], [2.968, 2.778, 23.703], [8.463, 6.696, 17.956], [4.794, 4.995, 19.616], [4.674, 8.618, 18.896], [9.971, 2.778, 23.707], [9.953, 1.301, 20.059], [7.182, 4.737, 12.901], [1.246, 1.794, 13.82], [9.704, 9.646, 13.023], [5.619, 3.246, 14.671], [10.399, 0.257, 15.045], [6.714, 5.389, 11.776], [8.032, 1.925, 15.07], [4.736, 6.171, 17.804], [5.016, 5.252, 15.684], [0.161, 2.997, 15.635], [6.709, 9.464, 14.874], [4.731, 1.315, 14.791], [8.623, 7.203, 15.682], [7.916, 9.124, 14.69], [9.656, 4.211, 18.171], [1.29, 10.462, 12.537], [5.819, 4.533, 14.818], [1.325, 8.26, 14.406], [10.193, 8.492, 16.695], [5.37, 6.196, 16.558]]}, "structure_after_r2SCAN": {"cell_angstrom": [10.5, 10.5, 29.0], "elements": "Si Si Si O O O O O Si O O O O O O O O O Si O Si O O O Si O O O O O Si O Si O O Si Si O Si Si Si O O O Si O O O Si O O Si O Si Si O O O O O O O O Si O O O Si Si O Si Si Hf O O Hf Hf O Hf O O O O O O Hf O Hf O Hf Hf O O Hf Hf O O O O Hf O O Hf O O O O Hf Hf Hf O Hf O O O O O Hf O O O O O Hf O Hf Hf O Hf O O O Hf O Hf O O O O O Hf O O O B Y Y O O O O O O O B Y Y O O O B O O B", "tags": "10100011001001011011010010101011010110001111011001101101000110010101100012212221222112122222121212221112112111221111212111212122111122222121112111111111111111111111", "positions_angstrom": [[4.74, 8.463, 11.235], [5.356, 6.507, 5.909], [5.481, 1.704, 9.298], [4.18, 5.397, 5.748], [1.628, 4.806, 5.677], [1.114, 8.47, 7.843], [4.525, 2.526, 10.367], [4.513, 4.339, 12.278], [8.049, 5.33, 6.121], [6.78, 2.412, 8.574], [9.732, 1.396, 12.818], [6.089, 2.103, 6.057], [2.906, 4.525, 7.972], [2.233, 3.38, 11.911], [0.042, 10.028, 6.045], [8.06, 3.43, 12.496], [4.658, 6.978, 11.913], [6.75, 5.894, 5.316], [3.236, 5.536, 9.187], [5.684, 9.425, 12.118], [1.043, 8.726, 6.251], [5.463, 8.154, 9.807], [2.514, 9.02, 5.692], [9.442, 9.755, 8.377], [0.661, 1.879, 9.446], [4.476, 9.098, 7.595], [3.33, 9.237, 10.93], [7.927, 3.803, 6.629], [0.342, 5.814, 15.215], [8.487, 1.21, 6.826], [10.005, 3.773, 10.229], [1.815, 0.944, 10.116], [0.017, 8.71, 9.001], [10.467, 4.53, 11.587], [3.513, 2.834, 6.036], [0.802, 6.773, 13.942], [8.31, 1.987, 13.272], [0.571, 7.324, 5.591], [4.574, 1.642, 6.409], [4.758, 7.742, 8.429], [3.852, 2.926, 11.805], [9.698, 2.153, 10.226], [6.178, 0.541, 10.191], [3.756, 1.72, 12.844], [0.358, 5.767, 6.03], [0.952, 3.48, 9.434], [0.711, 9.127, 10.403], [5.62, 6.753, 7.492], [9.351, 6.058, 8.555], [2.176, 5.583, 10.406], [8.997, 4.774, 9.482], [4.083, 9.208, 6.015], [4.715, 5.285, 9.863], [1.548, 4.868, 11.708], [9.804, 0.37, 7.249], [9.697, 7.369, 9.396], [4.896, 7.964, 5.29], [0.142, 5.61, 7.65], [4.504, 1.344, 8.013], [7.015, 1.036, 12.767], [1.718, 5.833, 12.974], [0.369, 1.413, 7.953], [4.37, 0.25, 5.591], [5.207, 5.521, 11.403], [9.456, 5.36, 5.294], [9.839, 7.272, 13.421], [3.315, 7.041, 8.596], [1.933, 10.054, 10.991], [6.878, -0.081, 11.539], [8.207, 6.273, 7.442], [3.06, 4.377, 6.349], [7.349, 2.369, 7.038], [0.922, 4.499, 16.763], [10.287, 5.014, 23.41], [6.79, 7.821, 23.465], [8.58, 0.01, 19.334], [1.541, 8.972, 23.034], [10.289, 10.264, 23.411], [8.538, 3.722, 23.038], [7.034, 3.918, 18.621], [1.539, 7.502, 21.643], [1.537, 4.978, 21.452], [3.288, 5.015, 23.405], [8.376, 1.306, 17.647], [7.081, 5.047, 13.952], [3.289, 1.139, 21.935], [1.215, 0.527, 17.381], [8.541, 8.971, 23.038], [6.786, 2.572, 23.466], [6.788, 1.135, 21.94], [1.538, 3.722, 23.033], [8.536, 2.251, 21.652], [10.179, 6.204, 19.847], [3.29, 6.389, 21.935], [8.724, 5.008, 19.175], [5.047, 10.228, 21.453], [2.503, 3.423, 17.098], [3.29, 7.825, 23.461], [5.044, 4.979, 21.454], [5.039, 3.722, 23.036], [2.986, 0.984, 19.428], [3.576, 6.045, 19.716], [1.304, -0.109, 19.384], [8.54, 7.502, 21.649], [8.27, 9.676, 11.433], [1.58, 6.184, 17.66], [8.538, 4.975, 21.455], [1.662, 9.431, 15.818], [3.358, 7.398, 18.136], [10.621, 7.502, 18.382], [5.042, 7.503, 21.647], [10.287, 1.136, 21.938], [6.633, 6.932, 16.185], [6.825, 1.045, 19.771], [2.838, 0.737, 15.325], [3.162, 8.374, 16.423], [8.538, 10.226, 21.456], [6.459, 2.065, 18.161], [6.788, 5.012, 23.412], [5.765, 9.58, 15.042], [4.634, 2.992, 18.733], [1.913, 8.521, 18.886], [1.537, 10.228, 21.451], [9.812, 1.491, 16.166], [10.292, 7.824, 23.461], [6.625, 7.622, 18.223], [5.043, 8.972, 23.036], [1.537, 2.251, 21.644], [3.241, 1.711, 17.572], [5.113, 1.352, 16.819], [6.82, 6.217, 19.72], [10.074, 9.126, 19.39], [6.79, 6.386, 21.939], [5.04, 2.253, 21.646], [10.288, 6.387, 21.937], [6.789, 10.262, 23.414], [3.29, 10.265, 23.404], [7.748, 9.153, 18.138], [3.287, 2.575, 23.459], [8.774, 6.472, 17.723], [5.095, 4.808, 19.394], [4.968, 8.454, 18.627], [10.289, 2.574, 23.463], [10.245, 1.12, 19.809], [7.344, 4.567, 12.669], [1.465, 1.688, 13.718], [9.862, 9.54, 12.891], [5.864, 3.011, 14.35], [10.602, 0.148, 14.906], [6.802, 5.262, 11.601], [8.312, 1.924, 14.906], [5.034, 5.988, 17.588], [5.365, 4.922, 15.576], [0.456, 2.894, 15.396], [6.937, 9.277, 14.781], [4.964, 1.089, 14.592], [8.889, 7.06, 15.524], [8.151, 8.998, 14.548], [9.943, 3.955, 17.932], [1.467, 10.36, 12.481], [6.1, 4.275, 14.609], [1.55, 8.176, 14.212], [10.459, 8.344, 16.511], [5.688, 5.956, 16.359]]}, "run_times": ["melt and quench of 2 cells with the learned potential PET-MAD, 64 runs (164 atoms): 2,114 to 5,485 s each on 4 vCPUs (AMD EPYC, Intel Xeon).", "r²SCAN relaxation, 128 runs (164 atoms): 118 to 1,173 s each on 16 vCPUs (AMD EPYC, Intel Xeon).", "HSE06 single point, 4 runs (164 atoms): 602 to 1,145 s each on 16 vCPUs (Intel Xeon)."]}